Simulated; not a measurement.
{"formula": "Co2Si(P2O7)2", "space_group": "C2/c", "property": "orbital make-up of the electronic states", "method": {"name": "r²SCAN+U (U = 2.3 eV on Co), with Löwdin's projections of the states", "program": "our DFT code", "known_error": "In our tests on eleven compounds of Cr to Ni, VASP's U, which acts on other orbitals than our DFT code's, gave the d states 1 to 9 points more of the valence edge, in one made the lowest empty state another band's, and moved the d states' centre up by up to 0.4 eV and the anion's p down by up to 0.6 in the five where those were compared, while another choice of orbitals often changes a share by 10 to 60% of itself."}, "notes": ["Our DFT code projects the states on free atoms' orbitals, made orthogonal by Löwdin's method, and our own script averages over energy, so counts and shares are approximate.", "A shell's centre is the mean energy of the middle 80% of its filled states, over all its element's atoms, and its marks are the means around their 10% and 90% points. Its count includes its share of the bonds, so a formally empty shell has one too.", "Energies are from the valence-band top, and states are counted down to −12 eV. A shell may have gaps between its marks, so its centre is a mean and needn't be a level. Weight in a distant band can pull a mark far out, and the centre too.", "The U lowers the filled states of the shell that it acts on and raises the empty ones, so these figures depend on its size.", "The shares of the highest filled and the lowest empty state are means over any states that are degenerate with them. Those within 0.3 eV can differ, since a flatter band nearby can outweigh that state.", "The rest of the states lies in shells that aren't named, such as most elements' outer s, or in no orbital, as between the atoms. Most metals' empty p shells aren't projected on, so their neighbours' counts and shares take in part of that weight.", "The remaining notes are on the crystal's structure and ground state.", "In our tests on oxides, the gap in r²SCAN with a U missed measured ones by 0.5 eV on average, and was about as often too wide as too narrow.", "r²SCAN+U can choose the wrong magnetic order, or give one to a crystal that really has none."], "caution": "Some of these results are doubtful; see the notes after them.", "values": {"filled_shells": {"Co 3d": {"electrons_per_atom": 7.2, "centre_eV": -2.26, "lower_mark_eV": -5.2, "upper_mark_eV": -0.3}, "Si 3p": {"electrons_per_atom": 0.9, "centre_eV": -7.64, "lower_mark_eV": -10.8, "upper_mark_eV": -4.1}, "P 3p": {"electrons_per_atom": 1.1, "centre_eV": -6.59, "lower_mark_eV": -10.2, "upper_mark_eV": -2.9}, "O 2p": {"electrons_per_atom": 5.0, "centre_eV": -4.13, "lower_mark_eV": -8.2, "upper_mark_eV": -1.5}}, "shares_within_0.3_eV_of_the_valence_band_top_percent": {"Co 3d": 79, "O 2p": 19, "the rest": 1}, "shares_within_0.3_eV_of_the_conduction_band_bottom_percent": {"Co 3d": 95, "O 2p": 3, "P 3p": 1, "the rest": 1}, "shares_of_the_highest_filled_state_percent": {"Co 3d": 74, "O 2p": 25, "the rest": 1}, "shares_of_the_lowest_empty_state_percent": {"Co 3d": 94, "O 2p": 3, "P 3p": 1, "the rest": 1}}, "structure": {"cell": {"a": 16.95, "b": 4.956, "c": 12.269, "beta": 103.25}, "sites": [["Co", "8f", 0.2466, 0.1489, 0.1305], ["Si", "4e", 0, 0.8418, 0.25], ["P", "8f", 0.1249, 0.3658, 0.6339], ["P", "8f", 0.1359, 0.1682, 0.414], ["O", "8f", 0.0445, 0.3488, 0.6762], ["O", "8f", 0.0644, 0.0321, 0.33], ["O", "8f", 0.094, 0.2194, 0.516], ["O", "8f", 0.1426, 0.3449, 0.1179], ["O", "8f", 0.1538, 0.4311, 0.3663], ["O", "8f", 0.1924, 0.1962, 0.7039], ["O", "8f", 0.2048, 0.0269, 0.953]], "relaxed_in": "r²SCAN+U (U = 2.3 eV on Co)", "starting_structure": "a measured one from the Crystallography Open Database"}, "ground_state": {"method": "r²SCAN+U", "program": "our DFT code", "energy_above_hull_meV_per_atom": 0, "magnetic_order": "antiferromagnetic"}, "notes_on_the_results": {"notes": ["What a shell has below the lowest energy that is counted, as in the 2s bands of N, O and F, is left out, so its count can be short. That limit may run through a band here, so the marks and centres of Si 3p and P 3p may depend on it.", "The remaining notes are on the crystal's structure and ground state.", "The electrons with a U may settle in several states, and this is the lowest that a search found in this cell."]}, "run_times": {"this_property": ["Our DFT code, r²SCAN+U single point with density of states (42 atoms, 108 k-points, 720-point k-mesh for the density of states, spin-polarised): 11 min on 16 vCPUs (AMD EPYC)."]}}